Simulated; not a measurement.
{"fragment": "cyclo[CH2CH2CH2CH2CHCH]", "formula": "C6H10", "face": "tetragonal WSi₂(112)", "about": "Part of a network of reactions for the thermal atomic layer deposition of WSi2 on itself. The slab was cut from the crystal at rev-vdW-DF2's lattice (a = 3.226, c = 7.858 Å), and is 8.4 Å thick, with its lowest 57% of atoms held and Si outermost. In rev-vdW-DF2 it had the lowest surface energy of 19 endings of 9 low-index faces that aren't polar, each in its smallest cell, at chemical potentials midway between those of the film's equilibria with its two neighbouring solids. In rev-vdW-DF2's tests of this slab with Cl, CO and an adatom, a finer k-mesh than the energies' moved an energy of adsorption by up to 0.005 eV (0.3%), a wider cell (where the site was the same) by 0.04 eV (2.4%), and more held layers by 0.09 eV (5.5%), where the percentages are of those energies' mean size. Its outer atoms shift off their symmetric places, in patterns that lie within 0.02 eV a cell of one another. The film is taken to be this form of the crystal, though it may grow in another, or be amorphous.", "method": "Plane-wave PAW DFT. rev-vdW-DF2 made the structures and vibrations, from starts that learned potentials proposed, and r²SCAN+rVV10, optB88-vdW and RPBE are single points on those structures. optB88-vdW is close kin to rev-vdW-DF2, so their agreement shows little, and RPBE has no dispersion, so it binds large fragments too weakly. A star marks what is adsorbed. Each fragment is alone in its cell on a clean face, where a film that grows is crowded and rough. Energies are electronic, with no zero-point energy unless they say so. The slab is W24Si60, with its lowest 48 atoms held, in a cell of 1.24 nm² by 27.5 Å, with a dipole correction. Its k-mesh is 2×2 shifted for structures and 3×3 for energies, which are extrapolated from a Gaussian smearing of 0.2 eV. Each energy had a search for lower electronic states. rev-vdW-DF2's also tested for a magnet, and the other methods have spin only where it found one. Free molecules and solids were relaxed in rev-vdW-DF2 too, in cells and meshes of their own, and each method has one cutoff for them and the slab. Atoms count as bonded within 1.22 times the sum of their covalent radii plus 0.1 Å, and hollows of different stacking aren't told apart. Wavenumbers are with the slab held still, so by the reduced mass the stretch of a bond to one of its atoms is too low, by up to about half where that atom is much the lighter.", "search": "The learned potential PET-MAD relaxed 112 starts, which were made by docking it at random sites. It then tried 96 changes to the lowest. Another learned potential relaxed 144 more starts. DFT relaxed 3 of the proposed structures.", "known_errors": ["Against 9 binding energies of H, O and small molecules on Ru, Rh and Ir, derived from measurements, the mean absolute error was 0.33 eV (29% of the mean size) in rev-vdW-DF2, 0.49 (43%) in r²SCAN+rVV10, 0.33 (29%) in optB88-vdW and 0.29 (25%) in RPBE. In rev-vdW-DF2, all of them were too strong. RPBE's error is mostly that of NH₃ and two alkanes, which it binds too weakly or not at all. In rev-vdW-DF2, 7 differences between them of over 0.2 eV (0.61 on average) were 25% off, and 100% had the right sign. So rev-vdW-DF2 missed our pass mark (0.2 eV and 25%, with differences under 50% off and 85% right in sign). Trends between faces are barely tested. No measured case had a halogen, a precursor or a large ligand, or was on Mo or a compound.", "A random 75 early fragments were searched again, about three times as hard and from another seed. In rev-vdW-DF2 that found a state over 0.1 eV lower (3% of a mean formation energy) in 6 of them, by at most 0.8 eV. The larger ones among them had had about 50 to 65 starts on PET-MAD, where later ones have 112."], "adsorption_energy_eV": {"reaction": "cyclo[CH2CH2CH2CH2CHCH](g) → cyclo[CH2CH2CH2CH2CHCH]*", "rev-vdW-DF2": -1.36, "r²SCAN+rVV10": -1.56, "optB88-vdW": -1.37, "RPBE": -0.34, "range": "1.22 eV, 105% of their mean size (0.20 eV without RPBE)", "signs": "agree"}, "formation_energy_eV": {"reaction": "6 CH4(g) → cyclo[CH2CH2CH2CH2CHCH]* + 7 H2(g)", "rev-vdW-DF2": 3.87, "r²SCAN+rVV10": 4.36, "optB88-vdW": 3.84, "RPBE": 5.68, "range": "1.84 eV, 41% of their mean size (0.52 eV without RPBE)", "signs": "agree"}, "desorption": {"about": "Whole, by detailed balance with an ideal gas, assuming that every collision sticks with no barrier, on 15 sites a nm². It may react sooner. The adsorbate's atoms vibrate harmonically on a rigid slab, with imaginary modes and those under 50 cm⁻¹ raised to that, which understates the entropy of what is loosely bound.", "°C": [200, 300, 400], "rev-vdW-DF2_zero_point_change_on_adsorbing_eV": 0.04, "free_energy_of_adsorption_at_10_Pa_eV": {"rev-vdW-DF2": [0.03, 0.31, 0.59], "r²SCAN+rVV10": [-0.16, 0.12, 0.4], "optB88-vdW": [0.02, 0.3, 0.58]}, "log10_rate_constant_per_s": {"rev-vdW-DF2": [4.3, 6.7, 8.3], "r²SCAN+rVV10": [2.2, 4.9, 6.8], "optB88-vdW": [4.2, 6.6, 8.2], "range": [2.1, 1.8, 1.5]}, "unbound_at_this_structure_or_too_weakly_bound_for_a_rate_in": ["RPBE"]}, "in_rev-vdW-DF2": {"bonded": "C to 1 Si (×2)", "bonds_to_the_slab_Å": {"C1–Si(s)": [1.91], "C3–Si(s)": [1.98]}, "own_bonds_Å": {"C1–C3": 1.54, "C3–C5": 1.53, "C5–C8": 1.54, "C8–C11": 1.53, "C1–C14": 1.53, "C11–C14": 1.54}, "bader_charge_e": -1.14, "bader_charges_e": {"C1": -0.62, "C3": -0.57, "C5": 0.04, "C8": 0.05, "C11": 0.05, "C14": 0.05}, "work_function_eV": {"clean": 4.63, "with_it": 4.22}, "largest_move_of_a_slab_atom_Å": 0.54, "wavenumbers_cm-1": "50 92 103 183 229 246 305 330 443 470 602 671 783 822 854 866 907 947 1012 1014 1027 1056 1065 1089 1157 1164 1233 1237 1250 1285 1297 1303 1319 1328 1418 1426 1432 1442 2889 2892 2902 2906 2910 2917 2933 2953 2961 2966", "poses_and_their_eV_above_it_on_the_structures_mesh": [["C to 1 Si (×2)", 0.0], ["C to 1 Si (×2)", 0.03], ["C to 1 Si (×2)", 0.12]], "structure_Å": "C1 0.00 0.00 1.75; H2 -0.48 -0.96 2.02; C3 -1.11 1.00 1.38; H4 -0.64 1.99 1.22; C5 -2.09 1.14 2.55; H6 -2.57 0.16 2.75; H7 -2.91 1.84 2.30; C8 -1.33 1.64 3.78; H9 -2.02 1.71 4.64; H10 -0.97 2.66 3.57; C11 -0.14 0.74 4.14; H12 -0.51 -0.24 4.48; H13 0.42 1.18 4.99; C14 0.80 0.52 2.94; H15 1.29 1.48 2.66; H16 1.60 -0.18 3.21; Si(s) 0.85 -0.34 0.08; Si(s) -1.96 0.48 -0.34"}, "run_times": ["a search for a fragment's poses with the learned potential PET-MAD (100 atoms): 710 s on 16 vCPUs (Intel Xeon).", "relaxations with a learned potential, and not DFT (100 atoms): 23 s on one shared H100.", "rev-vdW-DF2 relaxation of a slab, 4 runs (84 to 100 atoms): 26 to 222 s each on 16 vCPUs (AMD EPYC).", "rev-vdW-DF2 single point on a slab, with a search for lower electronic states, 3 runs (84 to 100 atoms): 15 to 298 s each on 16 vCPUs (AMD EPYC).", "r²SCAN+rVV10 single point on a slab, with a search for lower electronic states, 2 runs (84 to 100 atoms): 90 to 98 s each on 16 vCPUs (AMD EPYC).", "optB88-vdW single point on a slab, with a search for lower electronic states, 2 runs (84 to 100 atoms): 30 to 42 s each on 16 vCPUs (AMD EPYC).", "RPBE single point on a slab, with a search for lower electronic states, 2 runs (84 to 100 atoms): 36 to 39 s each on 16 vCPUs (AMD EPYC, Intel Xeon).", "rev-vdW-DF2 force constants of an adsorbate by finite differences in the DFT code, 3 runs (100 atoms): 596 to 1,361 s each on 16 vCPUs (AMD EPYC, Intel Xeon)."]}